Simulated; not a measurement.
{"series": "Ions by the loss of NHMe from M(NHMe)2, in the gas", "what_changes": "the central atom, M", "about": "These values are gathered from the members' own records, and the series may have further members that aren't given here. A pair of members is compared in the methods that have both. The methods disagree on it if two put it in opposite orders, each by more than any stated margin, and it's otherwise too close to tell if one is within that margin. Signs are counted likewise. A percentage is null where the mean size is within the margin. Agreement between methods doesn't show that they're right.", "quantities": [{"quantity": "the threshold at 0 K of dissociative attachment, with the electron on what is lost, in eV", "methods_and_checks": ["A threshold is the least energy that an electron has to bring for the parts at rest, with no barrier or resonance calculated, and a negative one means that the step gives out energy. Single points in PySCF, in a triple-zeta basis with diffuse functions (quadruple zeta for CCSD(T)), on ωB97X-D3(BJ) structures, with a shared spin–orbit shift and, unless the value is vertical, zero-point energy. A member may never have been made. Each ion has the lowest form that any start reached. Other isomers weren't searched for, and may lie lower. Thresholds of attachment aren't checked against measurements."], "members": [{"member": "e⁻ + Mg(NHMe)2 → Mg(NHMe) + NHMe⁻", "ωB97M-V": 2.84, "PBE0-D3(BJ)": 2.67, "r²SCAN-D4": 2.62, "B2GP-PLYP-D3(BJ)": 2.77, "CCSD(T)": 2.8}, {"member": "e⁻ + Zn(NHMe)2 → Zn(NHMe) + NHMe⁻", "ωB97M-V": 2.88, "PBE0-D3(BJ)": 2.83, "r²SCAN-D4": 2.76, "B2GP-PLYP-D3(BJ)": 2.89, "CCSD(T)": 3.03}, {"member": "e⁻ + Se(NHMe)2 → Se(NHMe) + NHMe⁻", "ωB97M-V": 1.69, "PBE0-D3(BJ)": 1.74, "r²SCAN-D4": 1.63, "B2GP-PLYP-D3(BJ)": 1.69, "CCSD(T)": 1.73}, {"member": "e⁻ + Te(NHMe)2 → Te(NHMe) + NHMe⁻", "ωB97M-V": 1.62, "PBE0-D3(BJ)": 1.67, "r²SCAN-D4": 1.54, "B2GP-PLYP-D3(BJ)": 1.64, "CCSD(T)": 1.66}], "agreement": {"margin": 0.05, "all methods": {"on_each_member's_sign": {"agree": 4, "disagree": 0}, "on_each_pair's_order": {"agree": 4, "disagree": 0, "too_close_to_tell": 2}}, "PBE0-D3(BJ) against ωB97M-V": {"on_each_member's_sign": {"agree": 4, "disagree": 0}, "on_each_pair's_order": {"agree": 5, "disagree": 0, "too_close_to_tell": 1}, "mean_difference": -0.03, "mean_absolute_difference_as_percent_of_the_mean_size": 3.5, "mean_absolute_difference_in_changes_between_members_as_percent_of_their_mean_size": 15.4}, "r²SCAN-D4 against ωB97M-V": {"on_each_member's_sign": {"agree": 4, "disagree": 0}, "on_each_pair's_order": {"agree": 5, "disagree": 0, "too_close_to_tell": 1}, "mean_difference": -0.12, "mean_absolute_difference_as_percent_of_the_mean_size": 5.3, "mean_absolute_difference_in_changes_between_members_as_percent_of_their_mean_size": 10.5}, "B2GP-PLYP-D3(BJ) against ωB97M-V": {"on_each_member's_sign": {"agree": 4, "disagree": 0}, "on_each_pair's_order": {"agree": 4, "disagree": 0, "too_close_to_tell": 2}, "mean_difference": -0.01, "mean_absolute_difference_as_percent_of_the_mean_size": 1.1, "mean_absolute_difference_in_changes_between_members_as_percent_of_their_mean_size": 5.7}, "CCSD(T) against ωB97M-V": {"on_each_member's_sign": {"agree": 4, "disagree": 0}, "on_each_pair's_order": {"agree": 5, "disagree": 0, "too_close_to_tell": 1}, "mean_difference": 0.0475, "mean_absolute_difference_as_percent_of_the_mean_size": 3.0, "mean_absolute_difference_in_changes_between_members_as_percent_of_their_mean_size": 11.6}}}, {"quantity": "the threshold at 0 K of dissociative ionisation, in eV", "methods_and_checks": ["A threshold is the least energy that an electron has to bring for the parts at rest, with no barrier or resonance calculated, and a negative one means that the step gives out energy. Single points in PySCF, in a triple-zeta basis with diffuse functions (quadruple zeta for CCSD(T)), on ωB97X-D3(BJ) structures, with a shared spin–orbit shift and, unless the value is vertical, zero-point energy. A member may never have been made. Each ion has the lowest form that any start reached. Other isomers weren't searched for, and may lie lower. The check that follows covers only the members that are marked as within it. On 16 measured thresholds of dissociative ionisation (of halomethanes, three hydrides and three carbonyls), ωB97M-V is off by a mean of 0.25 eV (2.1%), which passes the limit of 3% that was set beforehand, as do its trends."], "members": [{"member": "e⁻ + Mg(NHMe)2 → Mg(NHMe)⁺ + NHMe + 2 e⁻", "ωB97M-V": 10.14, "PBE0-D3(BJ)": 10.05, "r²SCAN-D4": 9.98, "B2GP-PLYP-D3(BJ)": 10.15, "CCSD(T)": 10.24}, {"member": "e⁻ + Zn(NHMe)2 → Zn(NHMe)⁺ + NHMe + 2 e⁻", "note": "In ωB97M-V the form found of Zn(NHMe)⁺ lies 1.17 eV above Zn and NHMe⁺ (rearranged), so it's at best metastable, and a loose complex of those would be lower. The triplet of Zn(NHMe)⁺ lies too close to its singlet to be sure of its spin. In the reference determinant of CCSD(T), Zn(NHMe)⁺ is a mixture of spins (⟨S²⟩ is 0.52, against 0.00 for a pure singlet), which makes CCSD(T) less sure.", "ωB97M-V": 10.99, "PBE0-D3(BJ)": 10.73, "r²SCAN-D4": 10.69, "B2GP-PLYP-D3(BJ)": 10.88, "CCSD(T)": 11.18}, {"member": "e⁻ + Se(NHMe)2 → Se(NHMe)⁺ + NHMe + 2 e⁻", "ωB97M-V": 10.18, "PBE0-D3(BJ)": 10.18, "r²SCAN-D4": 10.01, "B2GP-PLYP-D3(BJ)": 10.08, "CCSD(T)": 10.12}, {"member": "e⁻ + Te(NHMe)2 → Te(NHMe)⁺ + NHMe + 2 e⁻", "note": "The triplet of Te(NHMe)⁺ lies too close to its singlet to be sure of its spin. In ωB97M-V, Te(NHMe)⁺ is a mixture of spins (⟨S²⟩ is 0.38, against 0.00 for a pure singlet), and no energy is corrected for that.", "ωB97M-V": 9.78, "PBE0-D3(BJ)": 9.7, "r²SCAN-D4": 9.53, "B2GP-PLYP-D3(BJ)": 9.72, "CCSD(T)": 9.76}], "agreement": {"margin": 0.05, "all methods": {"on_each_member's_sign": {"agree": 4, "disagree": 0}, "on_each_pair's_order": {"agree": 5, "disagree": 1}}, "PBE0-D3(BJ) against ωB97M-V": {"on_each_member's_sign": {"agree": 4, "disagree": 0}, "on_each_pair's_order": {"agree": 5, "disagree": 0, "too_close_to_tell": 1}, "mean_difference": -0.107, "mean_absolute_difference_as_percent_of_the_mean_size": 1.0, "mean_absolute_difference_in_changes_between_members_as_percent_of_their_mean_size": 21.5}, "r²SCAN-D4 against ωB97M-V": {"on_each_member's_sign": {"agree": 4, "disagree": 0}, "on_each_pair's_order": {"agree": 5, "disagree": 0, "too_close_to_tell": 1}, "mean_difference": -0.22, "mean_absolute_difference_as_percent_of_the_mean_size": 2.1, "mean_absolute_difference_in_changes_between_members_as_percent_of_their_mean_size": 13.6}, "B2GP-PLYP-D3(BJ) against ωB97M-V": {"on_each_member's_sign": {"agree": 4, "disagree": 0}, "on_each_pair's_order": {"agree": 5, "disagree": 0, "too_close_to_tell": 1}, "mean_difference": -0.065, "mean_absolute_difference_as_percent_of_the_mean_size": 0.7, "mean_absolute_difference_in_changes_between_members_as_percent_of_their_mean_size": 10.9}, "CCSD(T) against ωB97M-V": {"on_each_member's_sign": {"agree": 4, "disagree": 0}, "on_each_pair's_order": {"agree": 5, "disagree": 0, "too_close_to_tell": 1}, "mean_difference": 0.0525, "mean_absolute_difference_as_percent_of_the_mean_size": 0.9, "mean_absolute_difference_in_changes_between_members_as_percent_of_their_mean_size": 23.7}}}, {"quantity": "the threshold at 0 K of dissociative attachment, with the electron on what remains, in eV", "methods_and_checks": ["A threshold is the least energy that an electron has to bring for the parts at rest, with no barrier or resonance calculated, and a negative one means that the step gives out energy. Single points in PySCF, in a triple-zeta basis with diffuse functions (quadruple zeta for CCSD(T)), on ωB97X-D3(BJ) structures, with a shared spin–orbit shift and, unless the value is vertical, zero-point energy. A member may never have been made. Each ion has the lowest form that any start reached. Other isomers weren't searched for, and may lie lower. Thresholds of attachment aren't checked against measurements."], "members": [{"member": "e⁻ + Mg(NHMe)2 → Mg(NHMe)⁻ + NHMe", "ωB97M-V": 2.11, "PBE0-D3(BJ)": 1.91, "r²SCAN-D4": 1.91, "B2GP-PLYP-D3(BJ)": 2.15, "CCSD(T)": 2.12}, {"member": "e⁻ + Zn(NHMe)2 → Zn(NHMe)⁻ + NHMe", "ωB97M-V": 2.0, "PBE0-D3(BJ)": 1.92, "r²SCAN-D4": 1.84, "B2GP-PLYP-D3(BJ)": 2.05, "CCSD(T)": 2.17}, {"member": "e⁻ + Se(NHMe)2 → Se(NHMe)⁻ + NHMe", "ωB97M-V": 0.75, "PBE0-D3(BJ)": 0.75, "r²SCAN-D4": 0.6, "B2GP-PLYP-D3(BJ)": 0.75, "CCSD(T)": 0.74}, {"member": "e⁻ + Te(NHMe)2 → Te(NHMe)⁻ + NHMe", "ωB97M-V": 0.45, "PBE0-D3(BJ)": 0.45, "r²SCAN-D4": 0.31, "B2GP-PLYP-D3(BJ)": 0.5, "CCSD(T)": 0.48}], "agreement": {"margin": 0.05, "all methods": {"on_each_member's_sign": {"agree": 4, "disagree": 0}, "on_each_pair's_order": {"agree": 5, "disagree": 0, "too_close_to_tell": 1}}, "PBE0-D3(BJ) against ωB97M-V": {"on_each_member's_sign": {"agree": 4, "disagree": 0}, "on_each_pair's_order": {"agree": 5, "disagree": 0, "too_close_to_tell": 1}, "mean_difference": -0.07, "mean_absolute_difference_as_percent_of_the_mean_size": 5.3, "mean_absolute_difference_in_changes_between_members_as_percent_of_their_mean_size": 10.9}, "r²SCAN-D4 against ωB97M-V": {"on_each_member's_sign": {"agree": 4, "disagree": 0}, "on_each_pair's_order": {"agree": 6, "disagree": 0}, "mean_difference": -0.162, "mean_absolute_difference_as_percent_of_the_mean_size": 12.2, "mean_absolute_difference_in_changes_between_members_as_percent_of_their_mean_size": 3.0}, "B2GP-PLYP-D3(BJ) against ωB97M-V": {"on_each_member's_sign": {"agree": 4, "disagree": 0}, "on_each_pair's_order": {"agree": 6, "disagree": 0}, "mean_difference": 0.035, "mean_absolute_difference_as_percent_of_the_mean_size": 2.6, "mean_absolute_difference_in_changes_between_members_as_percent_of_their_mean_size": 2.6}, "CCSD(T) against ωB97M-V": {"on_each_member's_sign": {"agree": 4, "disagree": 0}, "on_each_pair's_order": {"agree": 5, "disagree": 0, "too_close_to_tell": 1}, "mean_difference": 0.05, "mean_absolute_difference_as_percent_of_the_mean_size": 4.1, "mean_absolute_difference_in_changes_between_members_as_percent_of_their_mean_size": 9.0}}}]}